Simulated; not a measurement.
{"formula": "Ba3Ru2O7", "space_group": "Cmmm", "property": "plasma frequency and Fermi velocity", "method": {"name": "r²SCAN+rVV10", "program": "The DFT code and BoltzTraP2 26.3.1", "known_error": "In our tests on 28 metals, its plasma frequencies missed the measured ones by 13% in the median and were mostly too high, most of all in the magnets Fe and FeSn, at 1.7 and 2.6 times the measured."}, "notes": ["BoltzTraP2 interpolated the bands from 558 irreducible k-points. The sums over the Fermi surface are at 300 K, without spin–orbit coupling. The plasma frequency is Drude's, unscreened. All electrons are taken to have one mean free path λ, which isn't calculated. Correlations that make electrons heavier are left out.", "These are the figures of the magnetic order that is given, and can change much with that order.", "The remaining notes are on the crystal's structure and ground state.", "Without a U, r²SCAN+rVV10 can turn an insulating oxide or halide with moments into a metal.", "r²SCAN+rVV10 can give a metal moments that are too large, or that the real one lacks, and can choose the wrong order."], "caution": "Some of these results are doubtful; see the notes after them.", "structure": {"cell": {"a": 4.038, "b": 21.51, "c": 3.958}, "sites": [["Ba", "2a", 0, 0, 0], ["Ba", "4i", 0, 0.1803, 0], ["Ru", "4j", 0, 0.4059, 0.5], ["O", "2c", 0.5, 0, 0.5], ["O", "4i", 0, 0.4054, 0], ["O", "4j", 0, 0.094, 0.5], ["O", "4j", 0, 0.314, 0.5]], "relaxed_in": "r²SCAN+rVV10", "starting_structure": "a calculated one from the Alexandria database"}, "values": {"plasma_frequency_eV": 2.73, "rms_fermi_velocity_1e5_m_per_s": 4.97, "resistivity_times_mean_free_path_1e-16_ohm_m2": 33.3, "lowest_plasma_frequency_eV": 0.13, "highest_plasma_frequency_eV": 3.42, "resistivity_times_mean_free_path_along_best_axis_1e-16_ohm_m2": 22.0, "resistivity_times_mean_free_path_along_worst_axis_1e-16_ohm_m2": null, "spin_polarisation_of_current_percent": -60}, "ground_state": {"method": "r²SCAN+rVV10", "program": "dft", "energy_above_hull_meV_per_atom": 65, "magnetic_order": "ferromagnetic", "kind_of_order_is_decided_in_this_method": false}, "notes_on_the_results": {"notes": ["The plasma frequency is 3.42 eV along c, 3.26 along a and 0.13 along b, with a root mean square of 2.73.", "The resistivity times λ is 22.0 × 10⁻¹⁶ Ω m² along c, 22.5 along a and 11000 along b, with a harmonic mean of 33.3. A product of over 999 isn't given as a value, since it is only rough, and the k-mesh's noise can make it far too low.", "The mean plasma frequency is 1.21 eV for the majority spin and 2.44 eV for the minority spin, which add in squares. In these sums the two spins have 0.02 and 0.15 states per eV and atom, with root-mean-square velocities of 6.78 and 4.70 × 10⁵ m/s. With one relaxation time, the current's spin polarisation is 60%, in favour of the minority spin.", "A plasma frequency under 0.2 eV may be mostly the k-mesh's noise.", "The remaining notes are on the crystal's structure and ground state.", "Another structure of this formula, one built by analogy with a form of Sr₃Ru₂O₇, in space group I4/mmm, lies 62 meV per atom below the crystal.", "The magnetic order is undecided, since the lowest states are too close to rank with confidence.", "The ground state leaves out spin–orbit coupling, which is strong on Ru, and can change or remove the moments, and with them the order and any gap."]}, "run_times": {"this_property": ["r²SCAN+rVV10 single point with band energies, 5 runs (12 atoms, 528 k-points, spin-polarised): from 28 s (bands at 96 k-points) to 33 s (bands at 558 k-points) on 16 vCPUs (AMD EPYC), summing to 2.5 min.", "BoltzTraP2, band interpolation and Boltzmann transport, 3 runs (12 atoms, 13 bands): from 4 s (96 irreducible k-points) to 6 s (558 irreducible k-points) on 4 vCPUs (AMD EPYC), summing to 14 s.", "Together these used 41 vCPU-minutes."]}}